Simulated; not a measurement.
{"material": "amorphous Sn₆₆In₃₄ oxide", "family": "amorphous oxide semiconductors", "design": {"base": "Sn", "second": "In", "second_percent": 34, "third": null, "third_percent": 0, "fourth": null, "fourth_percent": 0}, "nominal_atomic_percent": {"In": 12.01, "O": 64.66, "Sn": 23.32}, "method": "One cell of this glass, which learned potentials quenched from the melt and DFT then relaxed. One cell's values scatter about the glass's. Springs kept the hot anions from pairing. So fast a quench leaves more disorder than a real glass has, and the composition may really crystallise or unmix. VASP then calculated the cells in r²SCAN+rVV10 at one k-point, without spin. A cell counts as relaxed if no force is over 0.15 eV/Å. A learned potential proposes how the ions follow a strain or a field, and directions in which it slides are pinned. That can leave one cell's modulus a fifth too high. The moduli are Voigt's averages, an upper bound. Neighbours are counted within 1.32 times the cation's usual distance to its three nearest anions, and their means are over the cations. The mean bond length averages each kind of bond's median. The formation energy is from the elements' crystals and molecules, whose runs had their own cutoff and k-meshes, with no correction. The electrons' responses are plain r²SCAN's. The spectrum is of independent electrons on a finer mesh, with the empty bands raised by HSE06's shift. Tauc's line is fitted where α is 30,000 to 200,000 per cm, and no gap is given where it ends well below the cells' lowest transitions. The index is at 633 nm, from ε∞ in a finite field, with that spectrum's dispersion.", "check_against_measurements": {"summary": "Against measurements on dense films and bulk glasses of oxides and oxynitrides, this method's mean error, and its root-mean-square error in a change, were: density 1% low and 5% (45 cases); Young's modulus 18% low and 21% (29 cases); index 1% high and 3% (34 cases); dielectric constant κ 3% low and 37% (76 cases); Tauc gap 13% low and 23% (31 cases, and 1 with no value). Over amorphous materials of all sorts, they were 1% high and 2% for 50 bond lengths, and 1% high and 13% for 53 coordination numbers. No formation energy or thermal conductivity was compared.", "properties": {"density": {"bar": "met", "least_change_taken_as_resolved": "12%"}, "Young's modulus": {"bar": "missed, with an error in a change of 21% (23% among films), against a bar of 11% and 64% for predicting no change", "least_change_taken_as_resolved": "26%"}, "refractive index": {"bar": "missed, with an error in a change of 4.1% among films, against a bar of 3.5% and 19% for predicting no change", "least_change_taken_as_resolved": "7%"}, "dielectric constant κ": {"bar": "missed, with an error in a change of 37% (45% among films), against a bar of 15% and 90% for predicting no change", "least_change_taken_as_resolved": "57%"}, "mean bond length": {"bar": "missed, with an error in a change of 2.7% among films, against a bar of 2% and 22% for predicting no change", "least_change_taken_as_resolved": "4%"}, "mean coordination number": {"bar": "missed, with an error in a change of 13% (15% among films), against a bar of 10% and 69% for predicting no change", "least_change_taken_as_resolved": "17%"}}}, "atoms_in_the_cell": {"In": 12, "O": 64, "Sn": 23}, "density_g_per_cm3": 6.534, "youngs_modulus_gpa": 100.936, "mean_coordination": 5.657, "mean_bond_length_angstrom": 2.089, "formation_energy_ev_per_atom": -1.731, "bulk_modulus_gpa": 106.461, "shear_modulus_gpa": 37.607, "failures": [], "structure_from_the_learned_potential": {"cubic_cell_side_angstrom": 10.948, "positions_angstrom": {"In": [[8.961, 8.829, 2.705], [6.247, 5.167, 10.006], [8.262, 4.455, 4.414], [4.809, 5.736, 5.985], [3.943, 5.306, 2.512], [8.645, 1.458, 5.762], [8.837, 5.714, 1.198], [2.197, 2.247, 3.794], [4.458, 1.176, 9.957], [7.073, 2.572, 8.643], [2.009, 9.545, 9.302], [0.301, 4.031, 6.516]], "O": [[6.708, 1.166, 4.59], [7.687, 7.213, 2.065], [6.865, 3.236, 10.616], [7.643, 9.234, 0.26], [10.888, 10.271, 8.933], [4.245, 10.304, 3.477], [9.371, 2.498, 4.098], [9.889, 10.665, 6.051], [4.8, 5.435, 8.378], [10.328, 7.615, 8.663], [3.64, 6.328, 4.406], [7.181, 9.988, 2.737], [2.879, 10.902, 10.625], [6.665, 5.775, 4.971], [1.828, 2.838, 7.456], [5.41, 7.508, 6.863], [2.415, 9.168, 5.052], [7.241, 3.265, 5.851], [2.127, 1.083, 2.017], [10.151, 2.277, 7.138], [1.368, 0.65, 4.991], [4.885, 9.503, 8.834], [7.326, 9.588, 6.155], [5.648, 8.357, 4.384], [0.112, 8.459, 6.137], [8.244, 7.403, 7.276], [10.7, 4.934, 8.548], [1.088, 3.836, 4.435], [10.888, 2.866, 1.704], [9.049, 0.465, 0.545], [6.466, 0.569, 9.792], [10.885, 5.816, 1.012], [7.465, 1.665, 2.02], [8.821, 7.886, 4.632], [2.188, 0.083, 7.737], [0.413, 1.775, 10.096], [5.041, 1.346, 1.14], [10.251, 8.704, 0.946], [2.64, 7.929, 8.066], [5.194, 9.754, 0.835], [1.98, 6.293, 2.488], [5.175, 4.76, 0.929], [5.129, 3.561, 3.386], [1.092, 6.022, 6.391], [10.047, 10.704, 3.179], [1.586, 7.808, 10.41], [4.997, 10.614, 6.305], [4.587, 7.318, 2.088], [3.778, 1.592, 4.938], [8.313, 9.726, 8.717], [3.15, 2.808, 10.201], [8.191, 6.117, 10.236], [10.01, 5.563, 3.52], [7.848, 4.274, 2.305], [9.479, 5.268, 6.075], [7.444, 1.031, 7.41], [7.43, 4.561, 8.247], [2.383, 5.23, 9.177], [4.153, 3.862, 6.242], [2.384, 3.718, 2.003], [5.551, 7.143, 10.308], [4.927, 2.38, 8.307], [2.401, 9.02, 2.124], [0.149, 8.161, 3.471]], "Sn": [[9.458, 9.772, 10.396], [7.093, 7.59, 5.624], [5.46, 2.659, 5.197], [3.432, 3.787, 8.312], [4.526, 7.518, 8.64], [6.449, 10.327, 7.922], [3.652, 8.216, 3.685], [6.211, 3.199, 1.632], [6.151, 8.003, 1.065], [0.655, 4.702, 2.62], [10.565, 6.777, 5.089], [3.548, 10.649, 1.604], [1.655, 2.414, 0.517], [6.864, 0.097, 0.868], [9.54, 9.07, 7.299], [1.114, 6.53, 8.5], [3.082, 10.889, 5.913], [0.34, 9.904, 4.639], [9.461, 1.531, 2.333], [6.071, 10.294, 4.461], [1.008, 7.659, 1.373], [0.61, 1.346, 8.195], [8.96, 5.836, 8.338]]}}, "structure_relaxed_by_dft": {"cubic_cell_side_angstrom": 10.926, "positions_angstrom": {"In": [[8.95, 8.806, 2.691], [6.219, 5.163, 9.989], [8.24, 4.438, 4.399], [4.817, 5.719, 5.995], [3.94, 5.295, 2.517], [8.624, 1.45, 5.744], [8.833, 5.681, 1.202], [2.204, 2.241, 3.788], [4.448, 1.158, 9.922], [7.075, 2.58, 8.615], [2.0, 9.531, 9.279], [0.285, 4.024, 6.493]], "O": [[6.692, 1.174, 4.578], [7.682, 7.188, 2.058], [6.86, 3.229, 10.589], [7.631, 9.198, 0.253], [10.861, 10.263, 8.908], [4.233, 10.298, 3.487], [9.35, 2.488, 4.078], [9.886, 10.655, 6.036], [4.762, 5.429, 8.37], [10.312, 7.637, 8.684], [3.644, 6.309, 4.418], [7.177, 9.971, 2.732], [2.862, 10.879, 10.612], [6.656, 5.763, 4.964], [1.807, 2.828, 7.437], [5.435, 7.495, 6.879], [2.421, 9.138, 5.064], [7.226, 3.265, 5.857], [2.104, 1.081, 2.01], [10.097, 2.286, 7.136], [1.372, 0.643, 4.974], [4.857, 9.498, 8.82], [7.33, 9.577, 6.137], [5.635, 8.341, 4.384], [0.111, 8.437, 6.127], [8.252, 7.396, 7.255], [10.658, 4.933, 8.539], [1.074, 3.818, 4.421], [10.845, 2.878, 1.677], [9.06, 0.445, 0.534], [6.46, 0.561, 9.78], [10.885, 5.802, 0.992], [7.456, 1.655, 1.999], [8.809, 7.864, 4.61], [2.192, 0.094, 7.723], [0.402, 1.777, 10.068], [5.014, 1.355, 1.139], [10.251, 8.68, 0.94], [2.625, 7.915, 8.033], [5.187, 9.736, 0.851], [1.977, 6.279, 2.511], [5.155, 4.757, 0.924], [5.118, 3.55, 3.384], [1.085, 6.009, 6.376], [10.047, 10.68, 3.161], [1.629, 7.788, 10.399], [4.999, 10.594, 6.3], [4.573, 7.304, 2.088], [3.771, 1.594, 4.947], [8.288, 9.71, 8.697], [3.14, 2.791, 10.167], [8.171, 6.115, 10.23], [9.98, 5.547, 3.489], [7.817, 4.254, 2.297], [9.451, 5.26, 6.048], [7.426, 1.03, 7.391], [7.389, 4.579, 8.221], [2.346, 5.195, 9.165], [4.12, 3.855, 6.23], [2.386, 3.712, 1.987], [5.534, 7.143, 10.287], [4.924, 2.37, 8.274], [2.395, 9.01, 2.136], [0.163, 8.138, 3.465]], "Sn": [[9.44, 9.72, 10.367], [7.089, 7.577, 5.612], [5.448, 2.662, 5.199], [3.415, 3.77, 8.288], [4.502, 7.511, 8.628], [6.434, 10.307, 7.903], [3.647, 8.194, 3.691], [6.184, 3.181, 1.619], [6.143, 7.98, 1.071], [0.655, 4.686, 2.606], [10.545, 6.76, 5.064], [3.541, 10.633, 1.61], [1.648, 2.408, 0.507], [6.857, 0.09, 0.856], [9.532, 9.068, 7.284], [1.102, 6.519, 8.483], [3.083, 10.866, 5.904], [0.348, 9.88, 4.629], [9.449, 1.522, 2.314], [6.068, 10.278, 4.447], [1.027, 7.641, 1.374], [0.589, 1.342, 8.165], [8.926, 5.838, 8.338]]}}, "run_times": ["melt and quench on the learned potential PET-MAD-S 1.6 (with VASP's single points, to correct its pressure), 6 runs (99 to 102 atoms): 2,116 to 5,377 s each on 16 vCPUs (AMD EPYC, Intel Xeon).", "r²SCAN+rVV10 relaxation in VASP, 6 runs (99 to 102 atoms): 729 to 3,779 s each on 16 vCPUs (AMD EPYC).", "r²SCAN response to a field in VASP, 4 runs (99 to 102 atoms): 1,651 to 3,508 s each on 16 vCPUs (AMD EPYC, Intel Xeon).", "r²SCAN+rVV10 force constants in VASP, 4 runs (99 to 102 atoms): 882 to 1,314 s each on 16 vCPUs (AMD EPYC).", "r²SCAN+rVV10 elastic constants in VASP, 6 runs (99 to 102 atoms): 1,321 to 2,790 s each on 16 vCPUs (AMD EPYC, Intel Xeon).", "HSE06 levels in VASP, 4 runs (99 to 102 atoms): 279 to 363 s each on 16 vCPUs (AMD EPYC).", "r²SCAN optical spectrum in VASP, 4 runs (99 to 102 atoms): 1,266 to 3,097 s each on 16 vCPUs (AMD EPYC)."]}